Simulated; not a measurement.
{"formula": "LaHfGe", "space_group": "I4/mmm", "property": "magnetic ground state among collinear orders", "method": {"name": "r²SCAN", "program": "dft", "known_error": "On metals with no moment on V to Ni or in an f shell in our tests, it told rightly whether a magnet has a net moment or is an antiferromagnet in 4 of 7, gave moments to 7 of 18 that have no magnetic order, and made weak magnets' moments several times too large. Its competing phases and elements may have used any of our builds. Put on one zero, their energies agreed within 0.13 meV per atom in nine of ten, but about one magnetic run in fifty ended in another state."}, "notes": ["The moments are spins alone, and a site's is that within a sphere whose radius is about 0.4 of its atom's shortest bond.", "The values with spin–orbit coupling rest on a further run, with no atom moved and the spins started along c. All the others leave it out.", "The polarisation is averaged over about 0.1 eV.", "r²SCAN can give a metal moments that are too large, or that the real one lacks, and can choose the wrong order."], "caution": "Some of these results are doubtful; see the notes after them.", "values": {"magnetic_order": "ferromagnetic", "kind_of_order_is_decided_in_this_method": true, "net_moment_μB_per_formula_unit": 1.62, "magnetisation_T": 0.25, "site_moments_μB": {"La": 0.3, "Hf": 0.46, "Ge": -0.04}, "spin_polarisation_at_fermi_level_percent": 18, "with_spin_orbit": {"sizes_of_spin_moments_μB": {"La": 0.32, "Hf": 0.51}, "net_spin_moment_μB_per_formula_unit": 1.73}, "without_it_on_the_same_k_points": {"sizes_of_spin_moments_μB": {"La": 0.32, "Hf": 0.51}, "net_spin_moment_μB_per_formula_unit": 1.74}, "list_of_orders": [{"order": "parallel spins", "energy_meV_per_magnetic_atom": 0}, {"order": "spins opposed in half of the Hf–Hf pairs at 4.28 Å (0.1 μB on La and 0.4 μB on only half of the Hf)", "energy_meV_per_magnetic_atom": 15.6}, {"order": "spins opposed in all of the La–La pairs at 5.93 Å (no moment on Hf)", "energy_meV_per_magnetic_atom": 17.4}]}, "structure": {"cell": {"a": 4.277, "c": 16.809}, "sites": [["La", "4e", 0, 0, 0.1763], ["Hf", "4c", 0, 0.5, 0], ["Ge", "4e", 0, 0, 0.3845]], "relaxed_in": "r²SCAN", "starting_structure": "a calculated one from the Alexandria database"}, "ground_state": {"method": "r²SCAN", "program": "dft", "energy_above_hull_meV_per_atom": 64}, "notes_on_the_results": {"notes": ["By their coarse meshes of k-points, the list's energies can be several meV off.", "This is the lowest state found from 13 collinear starts. The list's distances and energies, per La or Hf atom, are from rougher runs with fewer k-points, on the structure relaxed from parallel spins. With the two compared states relaxed and with the full k-points, the best other state lies 13.9 meV per La or Hf atom higher. The list leaves out further states, from +23 up."]}}